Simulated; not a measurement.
{"formula": "Mg2PdSi", "space_group": "R3m", "property": "optical response and colour of a metal", "method": {"name": "r²SCAN", "program": "dft", "known_error": "In our tests on 21 metals, its reflectance near 633 nm missed the measured one by 4 percentage points in the median, but by 19 to 28 in copper, TiN and AuAl₂, and in an earlier test by 38 in VN."}, "notes": ["The spectrum is that of independent particles, without local fields or spin–orbit coupling. The free electrons' damping isn't calculated, but taken as 0.1 eV. The transitions between bands are smeared by 0.1 eV, and their lifetimes, which would smooth peaks and dips, are left out.", "A reflectance is a flat surface's at normal incidence, and the colour is that of its mirror reflection in daylight. They and ε are means over polarisations. The film is free-standing and has that mean ε, and the sunlight is AM1.5G. The sphere is far smaller than the wavelength, and a value for a range is a mean over photon energy. The dip is the lowest clear local minimum from 390 to 750 nm, and its place is only rough.", "The lowest plasmon is taken as the first energy at which ε₁ rises through zero with an ε₂ under 2, or under 5 if that zero is sharp. The strongest peak of energy loss can lie far higher. Over 8 eV ε₁ often grazes zero, so the plasmon can be many eV wide, and another zero could have counted. Its energy hasn't been tested against measurement."], "caution": "The crystal's structure or ground state is in some doubt; see the notes after the results.", "values": {"unscreened_plasma_energy_of_free_electrons_eV": 6.07, "least_unscreened_plasma_energy_over_polarisations_eV": 4.29, "polarisation_of_plasmon_and_onset": "across c", "lowest_plasmon_eV": 14.72, "interband_onset_eV": null, "reflectance_percent": {"450 nm": 49, "550 nm": 41, "633 nm": 46, "650 nm": 48}, "permittivity_at_633_nm": {"ε1": -0.12, "ε2": 11}, "dip_in_reflectance": {"wavelength_nm": 400, "reflectance_percent": 40}, "interband_ε2": {"0.5 eV": 14, "0.75 eV": 5.4, "1 eV": 4.7, "1.25 eV": 9.5, "1.5 eV": 11, "2 eV": 9.9, "3 eV": 9.5, "5 eV": 6.6}, "plasmonic_quality_−ε1/ε2_at_633_nm": 0.01, "colour_CIELAB": {"L*": 71, "a*": 4, "b*": -5, "C*": 7}, "sunlight_absorbed_by_an_opaque_piece_percent": 43, "daylight_through_a_10_nm_film_percent": 38, "width_of_hyperbolic_range_eV": 0.01, "absorption_of_a_small_sphere_in_water_um2_per_um3": {"400 to 700 nm": 20, "700 to 1350 nm": 7.7}, "mean_interband_ε2_from_800_to_2500_nm": 8.0}, "structure": {"cell": {"a": 4.279, "c": 13.334}, "sites": [["Mg", "3a", 0, 0, 0], ["Mg", "3a", 0, 0, 0.2125], ["Pd", "3a", 0, 0, 0.4238], ["Si", "3a", 0, 0, 0.7812]], "relaxed_in": "r²SCAN", "starting_structure": "a calculated one from the Alexandria database"}, "ground_state": {"method": "r²SCAN", "program": "dft", "energy_above_hull_meV_per_atom": 51, "magnetic_order": "none"}, "notes_on_the_results": {"notes": ["The free electrons' plasma energy is 6.07 eV (6.8 across c and 4.3 along c). The plasmon is given for light polarised across c, where the crystal conducts best. That polarisation's ε₁ first rises through zero at 2.30 eV, but with an ε₂ of 10 that is too damped to count as a plasmon. The lowest zero that is sharp, or has little loss, is the plasmon at 14.72 eV. By axis, the lowest plasmons are: none under 8 eV (a zero at 2.30 eV is too damped) across c and 0.97 eV along c.", "Up to 8 eV, the mean ε₂ of the transitions between bands has local peaks of 17 at 0.4 eV, 11 at 1.7 eV, 15 at 2.6 eV and 13 at 4.0 eV. For light polarised across c, the ε₂ of the transitions between bands is already over 1 at 0.3 eV, the lowest energy that is looked at, so no onset is given. A clear window, in which it stays under 1 just above the plasmon, is looked for only where the plasmon lies under 5 eV.", "At 633 nm, by axis, ε is −3.0 + 10i across c and 5.7 + 12i along c. Depending on the polarisation, it reflects 50% across c and 39% along c, a contrast of 10 points by the unrounded values.", "The absorption of a small sphere of it in water has no strong, clear peak between 0.5 and 5 eV, but rises to 81 μm² per μm³ by 5 eV. The sphere's plasmon needs ε₁ near −3.5 and a small ε₂.", "From 0.97 eV to 2.29 eV, ε₁ is negative for one polarisation and positive for another, and that is the widest of several such stretches. But to count as hyperbolic it has to be larger in size than ε₂ in both, and no such range is 0.05 eV wide. Within that stretch it comes nearest at 1.12 eV, where ε is −22 + 12i across c and 6.7 + 6.7i along c.", "The remaining notes are on the crystal's structure and ground state.", "Another structure of this formula, one built by analogy with a form of Mg₂PtSi, in space group P6_3/mmc, lies 12 meV per atom below the crystal."]}, "run_times": {"this_property": ["r²SCAN single point with independent-particle optics (4 atoms, 800 k-points, 49 bands, k·p interpolation between the k-points): 54 s on 4 vCPUs (Intel Xeon)."]}}